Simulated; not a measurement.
{"formula": "SrNi4C2", "space_group": "Cmmm", "property": "Bader charges", "method": {"name": "r²SCAN, with Bader's analysis of the density", "program": "our DFT code", "known_error": "In our tests on over 100 crystals, our DFT code's and VASP's mean charges of an element differed by 0.01 e in the median, and by about 0.3 e at most, in perchlorates, where our DFT code's match a calculation with all the electrons."}, "notes": ["A Bader charge is not an oxidation state: in a salt it's usually smaller, and in an alloy it also counts how the atoms share the space.", "Our own script averages the atoms' charges, and gives any maximum of the density on a bond between two like atoms of a non-metal or metalloid to those atoms.", "Electrons between the atoms, as in an electride, count as an atom's unless the density has a maximum there."], "values": {"mean_charges_e": {"Sr": 1.39, "Ni": 0.21, "C": -1.11}, "mean_basin_volumes_Å3": {"Sr": 17.6, "Ni": 10.8, "C": 12.4}}, "structure": {"cell": {"a": 3.521, "b": 13.766, "c": 3.536}, "sites": [["Sr", "2a", 0, 0, 0], ["Ni", "4i", 0, 0.318, 0], ["Ni", "4j", 0, 0.1839, 0.5], ["C", "4j", 0, 0.3654, 0.5]], "relaxed_in": "r²SCAN", "starting_structure": "a calculated one from the Alexandria database"}, "ground_state": {"method": "r²SCAN", "program": "our DFT code", "energy_above_hull_meV_per_atom": 119, "magnetic_order": "none"}, "run_times": {"this_property": ["Our DFT code, r²SCAN single point with Bader charges (7 atoms, 1,050 k-points): 27 s on 4 vCPUs (AMD EPYC)."]}}